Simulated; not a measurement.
{"conductor": "Mo (bcc)", "grain_boundary": "asymmetric 52.2° boundary (3 -4 0)/(2 -11 10) (Σ75)", "guest": "N", "series": ["One N atom in each repeat of the asymmetric 52.2° boundary (3 -4 0)/(2 -11 10) (Σ75) of Mo (bcc)"], "method_of_the_energies": "Plane-wave PAW DFT in our DFT code, at 0 K, without vibrations or spin–orbit coupling. The periodic cell has 296 atoms, and two boundaries about 16 Å apart, which an inversion makes alike. r²SCAN relaxed its atoms (to 0.015 eV/Å, on a coarser mesh, and without the program's test for saddles) and its third vector. The energies are single points on a mesh of 14 k-points in the whole zone, in a single layer along the normal, with a Gaussian smearing of 0.15 eV extrapolated to none, and with the search for lower electronic states on. Those in PBEsol and RPBE are on r²SCAN's structures, scaled evenly to each method's own bulk volume. The plane waves fade out smoothly around 540 eV in r²SCAN, 510 eV in PBEsol and 510 eV in RPBE. The segregation energy is the cost of moving the guest to the boundary from the perfect crystal, so a negative one favours the boundary. In the perfect crystal the guest has the lowest of 2 forms that r²SCAN relaxed, in holes that a learned potential proposed or in an atom's place. That cell is fixed, and has 144 sites and 64 k-points. Any of the host's atoms that are gained or lost count at the bulk's energy. The clean boundary has the same cutoffs and k-points.", "method_of_the_resistance": "Landauer transmission at zero bias between two semi-infinite perfect crystals, from plane-wave PAW DFT in our DFT code, in r²SCAN, PBEsol and LAK (the meta-GGA of Lebeda, Aschebrock and Kümmel), all on one structure. The junction's potential comes from a slab of 437 atoms, with about 15 Å or more of each crystal, k-points that span 38 Å or more, a Gaussian smearing of 0.1 eV and no search for lower electronic states. Each crystal's potential comes from a bulk run of its own. The plane waves fade out smoothly around 540 eV in r²SCAN, 510 eV in PBEsol and 570 eV in LAK. The conductance per area, G, is averaged over the electrons' energies at 300 K, with the atoms at rest, and is summed over 32 inequivalent k-points in r²SCAN, on a fixed mesh of 10×6. With G₁ and G₂ the perfect crystals' ballistic conductances, the specific resistance is 1/G − (1/G₁ + 1/G₂)/2, a formula that takes the arriving electrons' directions to be randomised. 1 fΩ m² is 10⁻¹⁵ Ω m². The junction is one boundary of the periodic cell, cut midway to the next on each side, and not relaxed again. The program's second, refined self-consistent run was left out.", "structure_found_by": "The clean boundary is the lowest that r²SCAN relaxed after a search on learned potentials. The learned potential PET-MAD relaxed one N atom in each of 250 of the boundary's holes, which gave 147 unlike sites that lie within 4 Å of its plane and beside a disturbed atom. This series takes that potential's three lowest, and others spread evenly over its ranks. This one was number 3 from the lowest, and r²SCAN relaxed it, with no annealing. The guests repeat with the cell.", "tests": "For three lone O and C atoms at such boundaries in Ru and Cu, finer meshes at the boundary changed the segregation energy by at most 0.025 eV (2.5%). A finer sum over k-points, with 15 Å of each crystal in place of 11, changed the added resistance by at most 3% of itself. Thicker grains weren't tested with a guest. Without one, grains about 1.7 times as thick changed the resistance by 7% in MoSi2, by 4% in Cu and by under 2% in seven other conductors. On 15 ordered grain boundaries in 11 conductors, 25 Å of each crystal in the slab changed the resistance by at most 0.5%. As a second code, SIESTA with TBtrans repeated 21 of our smaller general boundaries and faults in PBEsol, on the same structures and by the same formula. Of those, 9 had guests, and all were drawn at random. Our DFT code's whole resistance differed from SIESTA's by a median 0.9%, and by at most 19%.", "lab_check": "We found no usable measurement of what a known amount of an impurity adds to a boundary's resistance. On elemental metals' clean boundaries this method missed its lab check, as in earlier studies, since real polycrystals resisted up to several times as much. These energies haven't been compared with measurements.", "geometry": {"chosen": "At random, from the boundaries with unlike planes on the two sides that fit a small periodic cell, are turned by over 15° and lie over 10° from a symmetric one, leaving out those near Σ3 to Σ11. It stands for a general boundary, but isn't a draw from a real film's.", "lower grain": {"plane": "(3 -4 0)", "along_x": "[0 0 -1]"}, "upper grain": {"plane": "(2 -11 10)", "along_x": "[-1 -2 -2]"}, "disorientation_deg": 52.2, "that_smallest_equivalent_rotation's_axis_from_the_boundary's_normal_deg": 90, "sigma": 75, "largest_strain_of_either_grain_in_the_plane_percent": 0.0, "r²SCAN_lattice_constants_A": [3.151, 3.151, 3.151]}, "guests_per_nm2": 0.67, "segregation_energy_eV": {"r²SCAN": -1.98, "PBEsol": -1.98, "RPBE": -1.8}, "resistance": {"r²SCAN": {"specific_resistance_fOhm_m2": 0.958, "conductance_per_fOhm_m2": 0.5533, "perfect_crystal's_ballistic_conductance_per_fOhm_m2": {"lower grain": 1.19, "upper grain": 1.17}, "percent_of_channels_reflected": {"lower grain": 53.4, "upper grain": 52.7}, "percent_that_must_reflect_for_want_of_a_channel_at_the_same_wavevector_of_this_cell": {"lower grain": 6.0, "upper grain": 4.0}, "change_in_the_resistance_on_every_other_k_point_percent": -0.2}, "PBEsol": {"specific_resistance_fOhm_m2": 0.918, "conductance_per_fOhm_m2": 0.5745, "perfect_crystal's_ballistic_conductance_per_fOhm_m2": {"lower grain": 1.22, "upper grain": 1.21}, "percent_of_channels_reflected": {"lower grain": 53.1, "upper grain": 52.4}, "percent_that_must_reflect_for_want_of_a_channel_at_the_same_wavevector_of_this_cell": {"lower grain": 5.0, "upper grain": 4.0}, "change_in_the_resistance_on_every_other_k_point_percent": -0.1}, "LAK": {"specific_resistance_fOhm_m2": 1.01, "conductance_per_fOhm_m2": 0.5282, "perfect_crystal's_ballistic_conductance_per_fOhm_m2": {"lower grain": 1.15, "upper grain": 1.13}, "percent_of_channels_reflected": {"lower grain": 53.9, "upper grain": 53.2}, "percent_that_must_reflect_for_want_of_a_channel_at_the_same_wavevector_of_this_cell": {"lower grain": 6.0, "upper grain": 4.0}, "change_in_the_resistance_on_every_other_k_point_percent": 0.2}}, "its_range_across_methods_as_percent_of_their_mean": 9.9, "resistivity_that_one_such_boundary_across_a_line_every_10_nm_would_add_uOhm_cm": {"r²SCAN": 9.58, "PBEsol": 9.18, "LAK": 10.1}, "the_clean_boundary": {"r²SCAN_energy_J_m2": 2.03, "specific_resistance_fOhm_m2": {"r²SCAN": 0.945, "PBEsol": 0.906, "LAK": 0.999}}, "added_resistance": {"fOhm_m2": {"r²SCAN": 0.014, "PBEsol": 0.012, "LAK": 0.015}, "as_percent_of_the_clean": {"r²SCAN": 1.4, "PBEsol": 1.3, "LAK": 1.5}, "agreement": "It's within our margin of 1.5% in every method.", "fOhm_m2_on_every_other_k_point": {"r²SCAN": 0.015, "PBEsol": 0.012, "LAK": 0.018}}, "the_boundary": {"about": "In r²SCAN, against the perfect crystal with as many atoms. An atom is disturbed if its dozen or so nearest neighbours lie, as a root mean square, over 0.27 Å from their places on either side. Those counts, the distances and the holes are of the host's atoms alone. A guest's neighbours reach to 1.25 times its shortest bond to another element, allowing for the atoms' sizes.", "guests": [{"height_over_the_boundary's_plane_A": 0.5, "neighbours_A": [["Mo", 2.09], ["Mo", 2.12], ["Mo", 2.14], ["Mo", 2.25], ["Mo", 2.31], ["Mo", 2.35]], "Voronoi_volume_A3": 11.8, "Bader_charge_e": -1.44}], "the_guest_in_the_bulk": {"sort": "an added atom", "neighbours_A": [["Mo", 1.94], ["Mo", 1.94], ["Mo", 2.18], ["Mo", 2.18], ["Mo", 2.18], ["Mo", 2.18]], "Voronoi_volume_A3": 9.2, "Bader_charge_e": -1.55}, "farthest_that_a_host_atom_moved_A": 0.2, "with_the_guests": {"repeat's_area_A2": 148.9, "excess_volume_A3_per_A2": 0.24, "disturbed_atoms_per_nm2": 31.6, "thickness_of_their_layer_A": 5.3, "change_in_pairs_within_3.8_A_per_nm2": {"Mo–Mo": -8.1}, "shortest_distances_A": {"Mo–Mo": {"here": 2.4, "in_the_bulk": 2.73}}, "roomiest_hole's_distance_to_its_atoms_A": {"here": 2.26, "in_the_bulk": 1.76}}, "clean": {"repeat's_area_A2": 148.9, "excess_volume_A3_per_A2": 0.23, "disturbed_atoms_per_nm2": 31.6, "thickness_of_their_layer_A": 5.2, "change_in_pairs_within_3.8_A_per_nm2": {"Mo–Mo": -7.4}, "shortest_distances_A": {"Mo–Mo": {"here": 2.39, "in_the_bulk": 2.73}}, "roomiest_hole's_distance_to_its_atoms_A": {"here": 2.23, "in_the_bulk": 1.76}}}, "structure": {"repeat_in_the_plane_A": [[9.4523, 0.0, 0.0], [-3.1508, 15.7539, 0.0]], "lower_crystal": {"fills_the_heights_below_A": -0.158, "vectors_A": [[-3.1508, 0.0, 0.0], [0.0, -15.7539, 0.0], [1.5754, -2.2055, 0.3151]], "atoms_A": [["Mo", 4.726, 7.877, 0.0]]}, "atoms_between_A": [["Mo", 4.725, 7.879, -0.004], ["Mo", -1.575, 7.877, 0.0], ["Mo", 1.577, 7.875, 0.004], ["Mo", 6.326, 5.674, 0.291], ["Mo", 3.179, 5.677, 0.296], ["Mo", 0.031, 5.675, 0.305], ["Mo", 1.615, 3.467, 0.602], ["Mo", 4.763, 3.468, 0.605], ["Mo", 7.914, 3.465, 0.609], ["Mo", 3.17, 1.252, 0.927], ["Mo", 0.013, 1.252, 0.928], ["Mo", 6.312, 1.253, 0.928], ["Mo", -1.594, 14.807, 1.269], ["Mo", 4.7, 14.811, 1.273], ["Mo", 1.553, 14.807, 1.283], ["Mo", 6.254, 12.616, 1.593], ["Mo", -0.045, 12.618, 1.597], ["Mo", 3.101, 12.61, 1.612], ["Mo", -1.62, 10.402, 1.899], ["Mo", 4.681, 10.407, 1.912], ["Mo", 1.536, 10.401, 1.915], ["Mo", 6.287, 8.183, 2.205], ["Mo", 0.005, 8.178, 2.211], ["Mo", 3.151, 8.183, 2.225], ["Mo", 7.922, 5.984, 2.516], ["Mo", 4.762, 5.995, 2.523], ["Mo", 1.619, 5.979, 2.528], ["Mo", 6.363, 3.804, 2.791], ["Mo", 3.212, 3.807, 2.792], ["Mo", 0.063, 3.798, 2.798], ["Mo", 1.616, 1.565, 3.084], ["Mo", 4.767, 1.561, 3.1], ["Mo", 7.905, 1.557, 3.113], ["Mo", 6.25, 15.111, 3.49], ["Mo", -0.044, 15.101, 3.522], ["Mo", 3.092, 15.112, 3.527], ["Mo", -1.661, 12.944, 3.802], ["Mo", 4.637, 12.968, 3.808], ["Mo", 1.484, 12.97, 3.837], ["Mo", -0.088, 10.751, 4.067], ["Mo", 6.205, 10.742, 4.08], ["Mo", 3.06, 10.704, 4.117], ["Mo", -1.605, 8.477, 4.352], ["Mo", 1.602, 8.456, 4.409], ["Mo", 4.708, 8.494, 4.431], ["Mo", 6.4, 6.263, 4.751], ["Mo", 3.228, 6.301, 4.8], ["Mo", 0.087, 6.247, 4.801], ["Mo", 4.858, 4.1, 4.975], ["Mo", 8.016, 4.111, 5.008], ["Mo", 1.713, 4.099, 5.011], ["Mo", 0.13, 1.886, 5.165], ["Mo", 3.275, 1.889, 5.17], ["Mo", 6.399, 1.898, 5.196], ["Mo", -1.741, 15.418, 5.73], ["Mo", 4.506, 15.381, 5.861], ["Mo", 1.381, 15.395, 6.009], ["Mo", 6.09, 13.331, 6.084], ["Mo", 2.896, 13.252, 6.108], ["Mo", -0.244, 13.268, 6.155], ["Mo", 4.548, 11.144, 6.207], ["Mo", 1.391, 11.018, 6.21], ["Mo", -1.802, 11.075, 6.23], ["Mo", -0.107, 8.785, 6.334], ["Mo", 6.238, 8.733, 6.513], ["Mo", 3.255, 8.745, 6.834], ["Mo", 4.961, 6.459, 7.0], ["Mo", 8.101, 6.596, 7.167], ["Mo", 3.45, 4.287, 7.21], ["Mo", 1.76, 6.39, 7.216], ["Mo", 8.2, 1.938, 7.216], ["Mo", 6.651, 4.396, 7.249], ["Mo", 1.967, 1.914, 7.253], ["Mo", 0.282, 4.202, 7.253], ["Mo", 5.118, 2.199, 7.328], ["N", 4.808, 8.19, 8.17], ["Mo", 1.112, 8.893, 8.398], ["Mo", -1.545, 9.587, 8.44], ["Mo", 2.651, 11.17, 8.462], ["Mo", 5.211, 10.273, 8.467], ["Mo", 4.238, 13.331, 8.489], ["Mo", 6.835, 12.516, 8.505], ["Mo", -0.005, 11.807, 8.507], ["Mo", 1.523, 14.04, 8.59], ["Mo", -1.109, 14.795, 8.612], ["Mo", 5.724, 15.506, 8.726], ["Mo", 6.209, 0.414, 8.971], ["Mo", 3.493, 1.166, 9.223], ["Mo", 0.742, 2.035, 9.409], ["Mo", 7.602, 2.816, 9.447], ["Mo", 2.325, 4.239, 9.548], ["Mo", 4.966, 3.532, 9.553], ["Mo", 4.003, 6.52, 9.615], ["Mo", -0.275, 5.03, 9.643], ["Mo", 6.579, 5.717, 9.714], ["Mo", 1.429, 7.089, 10.113], ["Mo", -1.179, 7.839, 10.197], ["Mo", 5.663, 8.57, 10.283], ["Mo", 3.059, 9.388, 10.461], ["Mo", 0.46, 10.136, 10.593], ["Mo", -2.167, 10.85, 10.636], ["Mo", 4.673, 11.593, 10.689], ["Mo", 2.04, 12.357, 10.761], ["Mo", -0.606, 13.066, 10.814], ["Mo", 6.224, 13.799, 10.87], ["Mo", 3.591, 14.525, 10.974], ["Mo", 0.928, 15.222, 11.111], ["Mo", 1.426, 0.203, 11.239], ["Mo", 8.226, 0.936, 11.35], ["Mo", 5.598, 1.674, 11.462], ["Mo", 2.956, 2.411, 11.596], ["Mo", 0.321, 3.169, 11.708], ["Mo", 7.143, 3.901, 11.78], ["Mo", 4.514, 4.647, 11.858], ["Mo", 1.931, 5.36, 11.98], ["Mo", -0.711, 6.091, 12.124], ["Mo", 6.125, 6.81, 12.196], ["Mo", 3.533, 7.566, 12.32], ["Mo", 0.912, 8.303, 12.488], ["Mo", -1.706, 9.046, 12.581], ["Mo", 5.155, 9.779, 12.679], ["Mo", 2.547, 10.533, 12.784], ["Mo", -0.092, 11.283, 12.884], ["Mo", 6.73, 12.019, 12.967], ["Mo", 4.11, 12.745, 13.051], ["Mo", 1.474, 13.476, 13.149], ["Mo", -1.168, 14.21, 13.245], ["Mo", 5.645, 14.933, 13.344], ["Mo", 3.006, 15.661, 13.454], ["Mo", 3.526, 0.642, 13.563], ["Mo", 0.881, 1.368, 13.671], ["Mo", 7.698, 2.103, 13.78], ["Mo", 5.073, 2.843, 13.879], ["Mo", 2.452, 3.578, 13.984], ["Mo", -0.177, 4.314, 14.088], ["Mo", 6.646, 5.046, 14.197], ["Mo", 4.04, 5.785, 14.3], ["Mo", 1.425, 6.519, 14.425], ["Mo", -1.203, 7.255, 14.536], ["Mo", 5.636, 7.997, 14.641], ["Mo", 3.033, 8.74, 14.753], ["Mo", 0.413, 9.481, 14.866], ["Mo", 7.237, 10.219, 14.973], ["Mo", 4.619, 10.958, 15.076], ["Mo", 1.999, 11.696, 15.179], ["Mo", -0.634, 12.428, 15.277], ["Mo", 6.189, 13.16, 15.377], ["Mo", 3.556, 13.895, 15.475], ["Mo", 0.922, 14.623, 15.579], ["Mo", -1.715, 15.351, 15.683]], "upper_crystal": {"fills_the_heights_above_A": 15.736, "vectors_A": [[-9.4523, 0.0, 0.0], [3.1508, -15.7539, 0.0], [-2.6256, 0.7352, 0.105]], "atoms_A": [["Mo", 1.436, -0.403, 15.683]]}}, "run_times": ["relaxations of the guest in the boundary's holes, on the learned potential PET-MAD (296 atoms): 1,207 s on 32 vCPUs (AMD EPYC).", "r²SCAN relaxation of the boundary with its guest, in our DFT code (296 atoms): 399 s on 32 vCPUs (AMD EPYC).", "r²SCAN single points of the grains' perfect crystals, in our DFT code, 2 runs (1 atoms): 7 to 11 s each on one H200.", "r²SCAN relaxation of the clean boundary, in our DFT code (294 atoms): 13 s on one H200.", "relaxations of the guest in the perfect crystal's holes, on the learned potential PET-MAD (145 atoms): 68 s on 32 vCPUs (AMD EPYC).", "r²SCAN relaxation of the guest in the perfect crystal, in our DFT code, 2 runs (144 to 145 atoms): 19 to 27 s each on one H200.", "r²SCAN single point of the perfect supercell, in our DFT code, 2 runs (144 atoms): 8 to 79 s each on one H200.", "r²SCAN single point of the guest in the perfect crystal, in our DFT code (145 atoms): 93 s on one H200.", "PBEsol relaxation of the bulk, in our DFT code (1 atoms): 7 s on 16 vCPUs (AMD EPYC).", "PBEsol single point of the guest in the perfect crystal, in our DFT code (145 atoms): 67 s on one H200.", "PBEsol single point of the perfect supercell, in our DFT code (144 atoms): 38 s on one H200.", "RPBE relaxation of the bulk, in our DFT code (1 atoms): 9 s on 16 vCPUs (AMD EPYC).", "RPBE single point of the guest in the perfect crystal, in our DFT code (145 atoms): 68 s on one H200.", "RPBE single point of the perfect supercell, in our DFT code (144 atoms): 38 s on one H200.", "r²SCAN single point of the bicrystal with its guests, in our DFT code (296 atoms): 189 s on one H100.", "PBEsol single point of the bicrystal with its guests, in our DFT code (296 atoms): 95 s on one H100.", "PBEsol single points of the grains' perfect crystals, in our DFT code (1 atoms): 12 s on one H200.", "RPBE single point of the bicrystal with its guests, in our DFT code (296 atoms): 107 s on one H100.", "RPBE single points of the grains' perfect crystals, in our DFT code (1 atoms): 12 s on one H200.", "r²SCAN single point of the bicrystal, in our DFT code (294 atoms): 154 s on one H200.", "PBEsol single point of the bicrystal, in our DFT code (294 atoms): 83 s on one H200.", "RPBE single point of the bicrystal, in our DFT code (294 atoms): 97 s on one H100.", "r²SCAN transmission in our DFT code (437 atoms): 930 s on one H100.", "PBEsol transmission in our DFT code (437 atoms): 811 s on one H100.", "LAK transmission in our DFT code (437 atoms): 1,056 s on one H100.", "r²SCAN transmission in our DFT code (436 atoms): 521 s on one H200.", "PBEsol transmission in our DFT code (436 atoms): 451 s on one H200.", "LAK transmission in our DFT code (436 atoms): 591 s on one H200.", "r²SCAN relaxation of the boundary with its guests taken out again, in our DFT code (294 atoms): 404 s on 32 vCPUs (AMD EPYC)."]}